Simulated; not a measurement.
{"material": "amorphous SiO₂/largely crystalline HfO₂ with an oxide layer of 75% Y and 25% Sr", "family": "dipole layers between amorphous silica and largely crystalline hafnia", "design": {"dopant": "Sr", "codopant": "Y", "share": 75}, "added_cations_1e14_per_cm2": {"Sr": 1.81, "Y": 5.44}, "method": "Learned potentials made this structure. NEP89 quenched the two films, and PET-MAD relaxed them, and then, with every mass set to 25 u, melted the middle of the stack at 5000 K, held it at 3200 K for 4.5 ps, cooled it to 1400 K in 9 ps and then to 100 K, and relaxed it. r²SCAN at 500 eV (PAW, Γ point, dipole correction) then relaxed it for up to 12 steps, towards 0.12 eV/Å. Atoms tagged 0 stayed where the potentials put them, and those tagged 2 moved as one body. The undoped stacks' and crystalline oxides' values were calculated beforehand in the DFT code, with the same PAW files. A threshold shift is the vacuum step of a blank, which is the same stack with a layer of HfO₂, less this stack's.", "check_against_measurements": "This method missed its check: for six elements, differences between mean shifts were 0.32 V off, where 0.25 was allowed and predicting no change gives 0.44. That supports a large change's direction, and not its size. The other quantities are unchecked. Measured with Sr alone, in other stacks: the most negative of five caps of unknown dose (Kirsch et al., Applied Physics Letters, 2008), whose shifts were 0.25 to 0.6 V in size (Sivasubramani et al., VLSI Symposium 2007). Measured with Y alone, in other stacks: −0.14 V for 0.1 nm of its oxide, and −0.22 V for 0.7 nm (Zheng et al., IEEE Transactions on Electron Devices, 2022).", "limits": "There is no silicon channel, gate metal or fixed charge, and the layer was put at the interface by hand. The potentials have no explicit long-range electrostatics. PET-MAD's energies favour large dipoles more than r²SCAN's do, so it probably exaggerates differences between layers. The slab's free faces can set its gap. The melt's height is fixed by an assumed volume for each oxide, which the added thickness mostly repeats.", "note": "This is one small glass. Its step scatters from glass to glass by 0.6 to 1.2 V, depending on the layer, so only the mean of many is a prediction. A state's shares are as the DFT code divides it among the atoms, and another division would give other shares.", "zero_of_the_shifts": "The blank only adds HfO₂ to HfO₂, which should shift nothing, yet its vacuum step lies 0.26 ± 0.05 V from that of the stack with no layer, for an unknown cause. So the zero of these shifts is unsure by about that much, and those from the blank were mostly more negative than the measured ones.", "threshold_shift_of_all_cells_V": {"mean": -0.587, "standard_error": 0.08, "cells": 128, "mean_from_the_stack_with_no_layer": -0.322}, "r2SCAN": {"vacuum_step_hafnia_less_silica_eV": -1.364, "slab_gap_eV": 3.935, "highest_filled_state_shares": {"O": 0.94, "Si": 0.04, "Hf": 0.0, "Y": 0.01, "Sr": 0.01}, "lowest_empty_state_shares": {"O": 0.39, "Si": 0.0, "Hf": 0.61, "Y": 0.0, "Sr": 0.0}, "threshold_shift_V": -0.221, "largest_force_left_eV_per_angstrom": 0.053, "dopants": {"Sr": {"effective_coordination_number": 6.13, "oxygen_bond_angstrom": 2.561, "share_of_its_oxygens_on_Si": 1.0, "share_of_its_oxygens_on_Hf": 0.0}, "Y": {"effective_coordination_number": 5.34, "oxygen_bond_angstrom": 2.267, "share_of_its_oxygens_on_Si": 0.44, "share_of_its_oxygens_on_Hf": 0.6}}, "Si_O_Si_bridges": 41, "oxygens_on_one_Si": 14, "O_O_bonds": 0}, "structure_from_the_learned_potentials": {"cell_angstrom": [10.5, 10.5, 29.0], "elements": "O O Si O O O O Si O O O Si O O O Si O Si Si O O O O O O O Si O Si Si O O O Si O O Si O Si O Si O O O O Si O O Si O Si O O O O Si O O Si O O Si Si O O Si Si O Si Si O O O Hf O Hf O Hf Hf Hf Hf Hf O O O O O Hf O O O O O O O Hf O Hf O Hf O Hf O O Hf O Hf O Hf O O O Hf O O O O Hf O O O O O Hf O Hf Hf O O O Hf O Hf O O O O Hf O Hf O O O O Y O O O Y O O O O O Sr Sr Y Y Y O O Y O", "tags": "0111011001111001111101001101100101010000011001100000110001111011000011011112221212222212111212112221222111221211112221221212112112111111222221211111111111111111111", "positions_angstrom": [[8.967, 6.445, 8.157], [8.004, 2.639, 9.581], [7.954, 3.839, 10.698], [6.706, 4.887, 10.673], [9.405, 0.626, 8.043], [0.35, 1.406, 15.283], [9.251, 4.786, 10.283], [9.169, 3.607, 6.288], [5.308, 5.463, 5.329], [2.79, 5.99, 14.079], [8.75, 0.925, 13.03], [6.529, 7.484, 13.881], [5.071, 4.54, 13.175], [7.286, 8.563, 7.92], [1.901, 3.538, 7.57], [10.068, 0.586, 12.102], [7.142, 0.273, 9.669], [2.038, 4.261, 8.996], [8.549, 1.107, 9.377], [2.839, 9.593, 9.756], [4.008, 9.13, 7.409], [3.585, 4.744, 9.138], [6.119, 5.39, 7.762], [0.86, 5.498, 8.83], [2.693, 3.321, 12.688], [5.094, 10.059, 11.135], [3.455, 10.267, 8.405], [8.042, 3.289, 12.206], [4.255, 5.386, 14.22], [6.698, 5.622, 6.21], [3.082, 10.198, 5.248], [9.534, 0.772, 10.575], [2.336, 0.606, 7.581], [5.654, 0.811, 10.178], [7.866, 4.524, 5.863], [10.286, 9.539, 12.33], [9.377, 0.523, 6.416], [7.292, 7.122, 5.854], [1.704, 3.716, 5.967], [3.676, 7.601, 5.114], [1.979, 0.696, 5.986], [2.756, 9.074, 12.302], [5.717, 2.106, 11.074], [3.804, 6.419, 7.294], [4.608, 0.813, 8.928], [2.0, 2.417, 11.613], [3.076, 1.149, 11.427], [8.884, 2.026, 5.964], [8.414, 7.812, 8.831], [9.402, 3.874, 7.873], [4.685, 5.792, 8.485], [0.396, 0.261, 5.838], [1.693, 3.214, 10.19], [8.023, 6.972, 14.197], [2.661, 4.949, 5.404], [9.754, 5.168, 8.778], [0.123, 4.007, 5.606], [8.838, 3.076, 14.621], [7.984, 2.291, 13.487], [6.191, 7.148, 12.26], [7.538, 7.376, 10.183], [7.172, 8.71, 6.286], [9.955, 2.648, 15.706], [0.674, 1.734, 12.236], [8.358, 9.813, 5.918], [4.127, 9.036, 5.793], [3.829, 6.07, 5.711], [2.122, 2.226, 5.41], [6.342, 6.462, 10.786], [3.432, 10.027, 11.284], [5.762, 9.239, 5.621], [9.61, 8.614, 9.464], [2.064, 4.639, 18.089], [7.434, 3.367, 18.004], [6.355, 9.075, 14.122], [3.87, 9.483, 22.351], [0.368, 5.602, 23.831], [2.117, 1.647, 23.455], [3.832, 8.646, 18.01], [7.365, 4.239, 22.361], [5.714, 5.663, 19.874], [2.118, 6.899, 23.459], [9.108, 5.649, 21.88], [7.37, 8.047, 23.886], [9.106, 0.399, 21.868], [0.368, 8.045, 23.882], [1.999, 1.932, 17.701], [0.367, 4.236, 22.357], [7.328, 9.759, 20.229], [3.96, 1.648, 15.391], [9.221, 4.512, 18.315], [5.621, 8.369, 22.071], [7.282, 4.806, 16.522], [2.117, 5.648, 21.876], [0.27, 6.94, 20.006], [0.361, 8.296, 18.468], [7.365, 2.794, 23.884], [7.367, 9.485, 22.352], [9.114, 3.123, 22.068], [9.091, 5.826, 19.812], [9.117, 8.369, 22.067], [0.366, 9.484, 22.353], [7.362, 0.352, 23.826], [0.439, 4.402, 20.184], [7.36, 8.363, 18.6], [0.424, 9.732, 20.198], [9.113, 1.648, 23.454], [5.616, 3.122, 22.07], [2.163, 0.626, 19.539], [5.619, 5.651, 21.878], [3.973, 1.731, 19.392], [7.549, 1.746, 19.497], [0.44, 3.342, 18.285], [5.494, 4.521, 18.206], [3.869, 0.349, 23.824], [2.119, 3.12, 22.065], [0.368, 2.792, 23.877], [9.153, 0.484, 19.753], [5.615, 0.4, 21.866], [3.868, 8.044, 23.882], [9.1, 9.643, 18.27], [2.118, 8.369, 22.067], [3.849, 4.911, 20.29], [5.619, 6.898, 23.464], [5.832, 9.793, 18.047], [5.546, 6.088, 16.749], [5.616, 1.645, 23.454], [7.383, 6.966, 20.098], [7.339, 4.397, 20.103], [0.36, 0.352, 23.824], [5.711, 0.685, 19.52], [7.0, 7.532, 16.732], [2.04, 5.759, 19.802], [9.031, 7.164, 18.239], [5.382, 6.591, 14.68], [5.998, 1.923, 17.467], [7.364, 5.602, 23.842], [9.116, 6.9, 23.464], [3.864, 2.792, 23.884], [3.868, 4.236, 22.358], [2.115, 0.397, 21.872], [0.475, 7.328, 16.62], [3.868, 5.602, 23.833], [3.843, 9.747, 19.984], [4.001, 2.965, 17.331], [3.728, 7.004, 16.793], [6.566, 1.787, 14.078], [0.329, 3.999, 16.148], [5.696, 0.227, 15.709], [3.899, 9.642, 16.285], [9.189, 2.332, 17.172], [1.883, 9.818, 17.976], [2.345, 7.496, 18.898], [5.352, 7.241, 18.67], [0.993, 8.1, 10.92], [7.731, 9.298, 11.851], [4.679, 2.503, 12.964], [8.82, 6.326, 16.116], [2.163, 0.492, 15.931], [0.277, 1.732, 19.578], [4.215, 4.648, 15.759], [1.996, 5.853, 16.069], [5.058, 6.688, 9.793]]}, "structure_after_r2SCAN": {"cell_angstrom": [10.5, 10.5, 29.0], "elements": "O O Si O O O O Si O O O Si O O O Si O Si Si O O O O O O O Si O Si Si O O O Si O O Si O Si O Si O O O O Si O O Si O Si O O O O Si O O Si O O Si Si O O Si Si O Si Si O O O Hf O Hf O Hf Hf Hf Hf Hf O O O O O Hf O O O O O O O Hf O Hf O Hf O Hf O O Hf O Hf O Hf O O O Hf O O O O Hf O O O O O Hf O Hf Hf O O O Hf O Hf O O O O Hf O Hf O O O O Y O O O Y O O O O O Sr Sr Y Y Y O O Y O", "tags": "0111011001111001111101001101100101010000011001100000110001111011000011011112221212222212111212112221222111221211112221221212112112111111222221211111111111111111111", "positions_angstrom": [[8.967, 6.445, 8.157], [7.996, 2.64, 9.535], [7.928, 3.853, 10.629], [6.682, 4.893, 10.549], [9.405, 0.626, 8.043], [0.362, 1.238, 15.038], [9.247, 4.787, 10.273], [9.169, 3.607, 6.288], [5.308, 5.463, 5.329], [2.881, 6.086, 13.798], [8.71, 0.924, 12.931], [6.609, 7.516, 13.716], [5.092, 4.617, 12.824], [7.286, 8.563, 7.92], [1.901, 3.538, 7.57], [10.079, 0.619, 12.071], [7.15, 0.276, 9.671], [2.038, 4.276, 8.988], [8.552, 1.114, 9.363], [2.838, 9.623, 9.775], [4.008, 9.13, 7.409], [3.592, 4.739, 9.132], [6.119, 5.39, 7.762], [0.86, 5.498, 8.83], [2.657, 3.353, 12.733], [5.079, 10.114, 11.155], [3.455, 10.267, 8.405], [8.032, 3.34, 12.142], [4.325, 5.44, 13.921], [6.698, 5.622, 6.21], [3.082, 10.198, 5.248], [9.565, 0.783, 10.536], [2.336, 0.606, 7.581], [5.662, 0.826, 10.17], [7.866, 4.524, 5.863], [10.329, 9.578, 12.304], [9.377, 0.523, 6.416], [7.292, 7.122, 5.854], [1.704, 3.716, 5.967], [3.676, 7.601, 5.114], [1.979, 0.696, 5.986], [2.751, 9.198, 12.353], [5.735, 2.143, 11.026], [3.804, 6.419, 7.294], [4.608, 0.813, 8.928], [1.979, 2.479, 11.622], [3.067, 1.225, 11.404], [8.884, 2.026, 5.964], [8.414, 7.812, 8.831], [9.402, 3.874, 7.873], [4.685, 5.792, 8.485], [0.396, 0.261, 5.838], [1.682, 3.268, 10.204], [8.114, 6.986, 13.925], [2.661, 4.949, 5.404], [9.754, 5.168, 8.778], [0.123, 4.007, 5.606], [8.919, 3.048, 14.484], [7.992, 2.31, 13.383], [6.166, 7.209, 12.14], [7.531, 7.345, 10.132], [7.172, 8.71, 6.286], [10.061, 2.528, 15.497], [0.645, 1.796, 12.211], [8.358, 9.813, 5.918], [4.127, 9.036, 5.793], [3.829, 6.07, 5.711], [2.122, 2.226, 5.41], [6.317, 6.46, 10.715], [3.425, 10.106, 11.291], [5.762, 9.239, 5.621], [9.588, 8.616, 9.513], [2.208, 4.579, 17.789], [7.534, 3.345, 17.739], [6.468, 9.1, 13.973], [3.991, 9.469, 22.023], [0.489, 5.588, 23.503], [2.238, 1.632, 23.126], [3.93, 8.602, 17.713], [7.486, 4.225, 22.033], [5.821, 5.64, 19.558], [2.239, 6.884, 23.131], [9.229, 5.635, 21.551], [7.491, 8.033, 23.558], [9.226, 0.384, 21.54], [0.488, 8.03, 23.553], [2.1, 1.866, 17.424], [0.488, 4.222, 22.028], [7.446, 9.735, 19.904], [4.019, 1.628, 15.146], [9.351, 4.487, 17.979], [5.741, 8.354, 21.742], [7.374, 4.773, 16.244], [2.238, 5.634, 21.547], [0.379, 6.901, 19.682], [0.472, 8.261, 18.163], [7.486, 2.78, 23.555], [7.488, 9.471, 22.023], [9.235, 3.108, 21.739], [9.204, 5.799, 19.478], [9.238, 8.354, 21.739], [0.487, 9.47, 22.024], [7.483, 0.338, 23.497], [0.558, 4.38, 19.867], [7.466, 8.339, 18.296], [0.532, 9.699, 19.876], [9.234, 1.634, 23.125], [5.737, 3.108, 21.741], [2.271, 0.582, 19.231], [5.74, 5.636, 21.549], [4.078, 1.695, 19.096], [7.661, 1.726, 19.223], [0.573, 3.291, 18.014], [5.583, 4.476, 17.914], [3.99, 0.335, 23.496], [2.24, 3.105, 21.736], [0.489, 2.778, 23.548], [9.27, 0.474, 19.421], [5.736, 0.385, 21.537], [3.989, 8.029, 23.553], [9.214, 9.614, 17.955], [2.239, 8.355, 21.739], [3.965, 4.88, 19.974], [5.74, 6.884, 23.136], [5.943, 9.766, 17.736], [5.63, 6.04, 16.476], [5.736, 1.63, 23.126], [7.495, 6.933, 19.778], [7.456, 4.371, 19.768], [0.48, 0.337, 23.496], [5.828, 0.668, 19.202], [7.083, 7.479, 16.441], [2.16, 5.725, 19.48], [9.129, 7.146, 17.929], [5.473, 6.583, 14.462], [6.094, 1.896, 17.218], [7.485, 5.588, 23.513], [9.237, 6.885, 23.135], [3.985, 2.777, 23.555], [3.989, 4.221, 22.03], [2.236, 0.382, 21.543], [0.586, 7.233, 16.347], [3.988, 5.587, 23.505], [3.958, 9.716, 19.672], [4.076, 2.931, 17.049], [3.801, 6.936, 16.534], [6.574, 1.858, 13.992], [0.494, 3.844, 15.888], [5.78, 0.201, 15.476], [3.991, 9.592, 15.994], [9.314, 2.236, 16.976], [1.981, 9.769, 17.663], [2.459, 7.479, 18.636], [5.449, 7.222, 18.383], [1.045, 8.114, 10.944], [7.863, 9.257, 11.715], [4.68, 2.555, 12.911], [8.913, 6.295, 15.832], [2.249, 0.42, 15.627], [0.405, 1.703, 19.32], [4.295, 4.614, 15.416], [2.085, 5.778, 15.765], [5.024, 6.733, 9.759]]}, "run_times": ["melt and quench of 2 cells with the learned potential PET-MAD, 64 runs (163 atoms): 2,223 to 6,086 s each on 4 vCPUs (AMD EPYC, Intel Xeon).", "r²SCAN relaxation, 128 runs (163 atoms): 107 to 1,267 s each on 16 vCPUs (AMD EPYC, Intel Xeon).", "HSE06 single point, 4 runs (163 atoms): 440 to 743 s each on 16 vCPUs (AMD EPYC)."]}